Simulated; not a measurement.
{"formula": "PdP2", "space_group": "C2/c", "property": "phonon spectrum", "method": {"name": "harmonic phonons by finite displacements in r²SCAN", "program": "The DFT code for the forces and phonopy 4.13 for the interpolation, with our own scripts for the force constants and sums", "known_error": "In our tests of r²SCAN on insulators without moments, the highest optical frequency at Γ, without any longitudinal shift, was typically 1.3% from the measured one (91 crystals) and the entropy at 298 K 1.2% (62), with nine in ten within about 6 and 4%, but one soft polar mode was 30% too low."}, "notes": ["The force constants are from frozen waves at 9 distinct wavevectors, on a superlattice that is at least 11 Å across.", "The LO–TO splitting is from Born charges and ε∞ found by perturbation theory with r²SCAN.", "The sums over the modes are given whether or not the crystal survives to each temperature, and leave out anharmonicity and thermal expansion.", "An instability between the calculated wavevectors could be missed, as could a weak one to a uniform strain.", "The Debye temperature is that of a Debye spectrum with the same mean frequency, and can lie far from the usual one, which rests on the sound waves.", "The dispersion's lines are in the reciprocal axes of the conventional cell, and run from Γ up to the wave that doubles the primitive cell. A point with * is interpolated, which is least sure for the lowest branches, and can make a real mode imaginary. At ζ = 0 the longitudinal modes have their shift for that direction.", "Wavevectors q are in the reciprocal axes of the conventional cell."], "values": {"has_imaginary_modes": false, "highest_frequency_cm-1": 490, "optical_frequencies_at_gamma_cm-1": [121, 156, 185, 207, 225, 290, 293, 344, 356, 362, 432, 436, 442, 460, 462], "frequencies_at_zone_boundary_cm-1": {"q = (1, 0, 0)": [66, 95, 116, 137, 167, 172, 182, 241, 277, 278, 350, 354, 375, 409, 436, 443, 455, 490], "q = (1/2, 1/2, 0)": [88, 116, 127, 130, 157, 175, 207, 227, 273, 277, 357, 358, 392, 395, 432, 439, 464, 467], "q = (0, 0, 1/2)": [98, 98, 128, 128, 168, 168, 204, 204, 287, 287, 350, 350, 387, 387, 444, 444, 463, 463], "q = (1/2, 1/2, 1/2)": [105, 114, 118, 137, 146, 189, 199, 244, 260, 267, 373, 377, 379, 387, 426, 450, 460, 478], "q = (1, 0, 1/2)": [109, 109, 146, 146, 168, 168, 201, 201, 269, 269, 357, 357, 399, 399, 441, 441, 464, 464]}, "dispersion_cm-1": {"(ζ, 0, 0)": {"ζ = 0": [0, 0, 0, 121, 156, 185, 208, 225, 290, 293, 344, 356, 362, 432, 436, 442, 460, 462], "ζ = 1/4*": [35, 37, 65, 120, 167, 181, 210, 220, 290, 291, 343, 356, 366, 427, 438, 439, 457, 462], "ζ = 1/2*": [62, 69, 105, 119, 172, 179, 205, 221, 282, 290, 346, 352, 371, 428, 434, 439, 449, 468], "ζ = 3/4*": [68, 89, 121, 128, 166, 175, 187, 236, 277, 284, 350, 353, 373, 416, 436, 442, 450, 481], "ζ = 1": [66, 95, 116, 137, 167, 172, 182, 241, 277, 278, 350, 354, 375, 409, 436, 443, 455, 490]}, "(0, ζ, 0)": {"ζ = 0": [0, 0, 0, 123, 156, 185, 207, 225, 290, 302, 344, 357, 362, 432, 436, 442, 460, 462], "ζ = 1/4*": [40, 64, 99, 123, 155, 176, 199, 234, 285, 292, 349, 361, 368, 423, 432, 446, 460, 467], "ζ = 1/2*": [82, 118, 122, 144, 148, 169, 179, 244, 276, 278, 359, 364, 384, 398, 430, 451, 456, 479], "ζ = 3/4*": [97, 108, 132, 138, 151, 162, 179, 246, 275, 276, 355, 357, 381, 403, 436, 444, 455, 487], "ζ = 1": [66, 95, 116, 137, 167, 172, 182, 241, 277, 278, 350, 354, 375, 409, 436, 443, 455, 490]}, "(0, 0, ζ)": {"ζ = 0": [0, 0, 0, 121, 157, 185, 209, 225, 293, 300, 345, 356, 362, 432, 436, 442, 460, 462], "ζ = 1/8*": [30, 36, 55, 120, 157, 184, 206, 223, 292, 298, 344, 357, 366, 425, 439, 442, 460, 462], "ζ = 1/4*": [58, 70, 103, 119, 157, 181, 200, 219, 291, 293, 343, 357, 372, 412, 442, 443, 461, 462], "ζ = 3/8*": [81, 97, 116, 133, 158, 176, 197, 213, 288, 289, 345, 355, 379, 399, 443, 444, 462, 463], "ζ = 1/2": [98, 98, 128, 128, 168, 168, 204, 204, 287, 287, 350, 350, 387, 387, 444, 444, 463, 463]}}, "density_of_states": {"bin_width_cm-1": 25, "percent_of_modes": [0, 0, 1, 5, 9, 7, 8, 7, 3, 3, 7, 5, 0, 1, 11, 6, 3, 11, 10, 2]}, "mean_frequency_cm-1": 281, "mean_frequency_by_element_cm-1": {"Pd": 161, "P": 342}, "debye_temperature_of_the_mean_frequency_K": 540, "widest_gap_cm-1": 39, "branch_groups": [{"branches": 10, "range_cm-1": [0, 302], "kinetic_energy_percent": {"Pd": 56, "P": 44}}, {"branches": 8, "range_cm-1": [341, 490], "kinetic_energy_percent": {"P": 95}}], "zero_point_energy_meV_per_atom": 52.3, "vibrational_free_energy_meV_per_atom": {"50 K": 52, "100 K": 50, "200 K": 39, "298 K": 20, "600 K": -79, "1000 K": -267}, "vibrational_entropy_J_per_K_mol_atoms": {"50 K": 1.4, "100 K": 5.7, "200 K": 15.1, "298 K": 22.9, "600 K": 38.8, "1000 K": 51.1}, "isochoric_heat_capacity_J_per_K_mol_atoms": {"50 K": 3.5, "100 K": 9.5, "200 K": 17.6, "298 K": 21.0, "600 K": 23.8, "1000 K": 24.5}, "isochoric_specific_heat_at_298_K_J_per_g_K": 0.374, "mean_on_site_force_constant_N_per_m": {"Pd": 198, "P": 235}, "rms_displacement_along_one_axis_at_298_K_Å": {"Pd": 0.069, "P": 0.07}, "rms_displacement_along_one_axis_at_0_K_Å": {"Pd": 0.034, "P": 0.044}, "rms_displacement_by_axis_at_298_K_Å": {"Pd": {"a": 0.076, "b": 0.062, "c": 0.06}, "P": {"a": 0.076, "b": 0.064, "c": 0.062}}}, "structure": {"cell": {"a": 6.894, "b": 5.864, "c": 5.887, "beta": 121.67}, "sites": [["Pd", "4c", 0.25, 0.25, 0], ["P", "8f", 0.1862, 0.1241, 0.334]], "relaxed_in": "r²SCAN", "starting_structure": "a calculated one from the Materials Project"}, "ground_state": {"method": "r²SCAN", "program": "dft", "energy_above_hull_meV_per_atom": 0, "magnetic_order": "none"}, "notes_on_the_results": {"notes": ["The optical frequencies at Γ are without the shift of the longitudinal modes, which takes none above the highest.", "The zone's boundary is listed only where a wave doubles the cell. The softest mode there has 77% of its kinetic energy on Pd and 23% on P. Pd moves furthest.", "The remaining notes are on the crystal's structure and ground state.", "At its size, the gap in r²SCAN is typically 20 to 40% too narrow, by our tests, and can be under half the real one."]}, "run_times": {"this_property": ["r²SCAN single point, 15 runs (6 atoms, 512 k-points): 20 to 36 s each on 4 vCPUs (AMD EPYC), summing to 7.1 min.", "r²SCAN single point, 57 runs: from 14 s (12 atoms, 256 k-points) to 55 s (24 atoms, 128 k-points) on 16 vCPUs (AMD EPYC), summing to 22 min.", "r²SCAN DFPT permittivity and Born charges with their ground state (6 atoms, 216 k-points, 405-point k-mesh for the density and further k-points of its own for the field's response): 26 s on 16 vCPUs (AMD EPYC).", "phonopy, phonon spectrum and thermal properties from given force constants (6 atoms): 3 s on 4 vCPUs (Intel Xeon).", "phonopy, phonon density of states from given force constants (6 atoms): 2 s on 4 vCPUs (Intel Xeon).", "phonopy, phonon dispersion from given force constants (6 atoms): 1 s on 4 vCPUs (Intel Xeon).", "Together these used 6.5 vCPU-hours."]}}